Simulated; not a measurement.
{"series": "On surfaces of HfF₄, SiCl(CH₃)₃ hands one Cl to a metal atom, and leaves with one of the surface's halogen atoms", "what_changes": "the face or the site", "about": "These values are gathered from the members' own records, and the series may have further members that aren't given here. A pair of members is compared in the methods that have both. The methods disagree on it if two put it in opposite orders, each by more than any stated margin, and it's otherwise too close to tell if one is within that margin. Signs are counted likewise. A percentage is null where the mean size is within the margin. Agreement between methods doesn't show that they're right.", "quantities": [{"quantity": "the barrier from the lowest earlier minimum on the surface to the saddle, in eV", "methods_and_checks": ["A model of a step in thermal atomic layer etching. Materials and reagents are varied systematically, so this pair needn't be a known or workable etch. A star marks what is bound to the surface. Each gas is the one written molecule, though some would condense or form dimers, as those of Al and Ga do strongly. Plane-wave PAW DFT on slabs in the DFT code, with no zero-point terms. A learned potential proposed the structures, r²SCAN+rVV10 converged them, and any other method is a single point on those. This sort missed our check against the temperatures at which chlorosilanes begin to exchange Cl for F on fluoride powders, which tests only an order. Over 14 cases, the path's highest point over the free reagent in r²SCAN+rVV10 put 16 of 22 like pairs (73%) in the measured order, where the mark was 75% and chance gives 50%. No other reagent or sort of surface was tested. Si(CH₃)₄, which doesn't react, lay above SiCl₄ on 5 of the 5 fluorides that have both values, where the mark was 5 of 6. No single step's measured barrier was found. RPBE has no dispersion term, so can put a state that dispersion binds, as it does a large adsorbed molecule, far too high. The methods' agreement is therefore also counted without it. A search with twice the effort and another seed led DFT to a highest saddle or a product over 0.1 eV lower in 8 of 28 repeated cases (by up to 1.19 eV), and to another sort of outcome in 3. On bare oxides alone, it found a lower one in 4 of 7. "], "members": [{"member": "HfF₄(100)", "note": "F* + SiCl(CH₃)₃ → Cl* + SiF(CH₃)₃. Si goes to a terminal F of the same Hf atom.", "r²SCAN+rVV10": 1.0, "HSE06-D3(BJ)": 1.0, "rev-vdW-DF2": 0.95, "RPBE": 0.85, "ωB97M-V": 0.99}, {"member": "amorphous HfF₄", "note": "F* + SiCl(CH₃)₃ → Cl* + SiF(CH₃)₃. Si goes to a terminal F of the same Hf atom. Its own record lists a doubt.", "r²SCAN+rVV10": 0.62, "HSE06-D3(BJ)": 0.65, "rev-vdW-DF2": 0.62, "RPBE": 0.77, "ωB97M-V": 0.59}], "agreement": {"margin": 0.03, "all methods but RPBE": {"on_each_member's_sign": {"agree": 2, "disagree": 0}, "on_each_pair's_order": {"agree": 1, "disagree": 0}}, "all methods": {"on_each_member's_sign": {"agree": 2, "disagree": 0}, "on_each_pair's_order": {"agree": 1, "disagree": 0}}, "HSE06-D3(BJ) against r²SCAN+rVV10": {"on_each_member's_sign": {"agree": 2, "disagree": 0}, "on_each_pair's_order": {"agree": 1, "disagree": 0}, "mean_difference": 0.015, "mean_absolute_difference_as_percent_of_the_mean_size": 1.9, "mean_absolute_difference_in_changes_between_members_as_percent_of_their_mean_size": 7.9}, "rev-vdW-DF2 against r²SCAN+rVV10": {"on_each_member's_sign": {"agree": 2, "disagree": 0}, "on_each_pair's_order": {"agree": 1, "disagree": 0}, "mean_difference": -0.025, "mean_absolute_difference_as_percent_of_the_mean_size": 3.1, "mean_absolute_difference_in_changes_between_members_as_percent_of_their_mean_size": 13.2}, "ωB97M-V against r²SCAN+rVV10": {"on_each_member's_sign": {"agree": 2, "disagree": 0}, "on_each_pair's_order": {"agree": 1, "disagree": 0}, "mean_difference": -0.02, "mean_absolute_difference_as_percent_of_the_mean_size": 2.5, "mean_absolute_difference_in_changes_between_members_as_percent_of_their_mean_size": 5.3}, "RPBE against r²SCAN+rVV10": {"on_each_member's_sign": {"agree": 2, "disagree": 0}, "on_each_pair's_order": {"agree": 1, "disagree": 0}, "mean_difference": 0.0, "mean_absolute_difference_as_percent_of_the_mean_size": 18.5, "mean_absolute_difference_in_changes_between_members_as_percent_of_their_mean_size": 78.9}}}, {"quantity": "the largest rise on the whole way from the reactants to the products, any desorption included, in eV", "methods_and_checks": ["A model of a step in thermal atomic layer etching. Materials and reagents are varied systematically, so this pair needn't be a known or workable etch. A star marks what is bound to the surface. Each gas is the one written molecule, though some would condense or form dimers, as those of Al and Ga do strongly. Plane-wave PAW DFT on slabs in the DFT code, with no zero-point terms. A learned potential proposed the structures, r²SCAN+rVV10 converged them, and any other method is a single point on those. This sort missed our check against the temperatures at which chlorosilanes begin to exchange Cl for F on fluoride powders, which tests only an order. Over 14 cases, the path's highest point over the free reagent in r²SCAN+rVV10 put 16 of 22 like pairs (73%) in the measured order, where the mark was 75% and chance gives 50%. No other reagent or sort of surface was tested. Si(CH₃)₄, which doesn't react, lay above SiCl₄ on 5 of the 5 fluorides that have both values, where the mark was 5 of 6. No single step's measured barrier was found. RPBE has no dispersion term, so can put a state that dispersion binds, as it does a large adsorbed molecule, far too high. The methods' agreement is therefore also counted without it. A search with twice the effort and another seed led DFT to a highest saddle or a product over 0.1 eV lower in 8 of 28 repeated cases (by up to 1.19 eV), and to another sort of outcome in 3. On bare oxides alone, it found a lower one in 4 of 7. "], "members": [{"member": "HfF₄(100)", "note": "F* + SiCl(CH₃)₃ → Cl* + SiF(CH₃)₃. Si goes to a terminal F of the same Hf atom. In r²SCAN+rVV10 it is the leaving molecule's desorption (with any later settling of the surface), after the exchange, from the most strongly bound state that a separate search found, into which no path was calculated. Along the path alone it's 1.00 eV.", "r²SCAN+rVV10": 1.35, "HSE06-D3(BJ)": 1.27, "rev-vdW-DF2": 1.08, "RPBE": 1.06, "ωB97M-V": 1.38}, {"member": "amorphous HfF₄", "note": "F* + SiCl(CH₃)₃ → Cl* + SiF(CH₃)₃. Si goes to a terminal F of the same Hf atom. Its own record lists a doubt.", "r²SCAN+rVV10": 0.99, "HSE06-D3(BJ)": 0.94, "rev-vdW-DF2": 0.76, "RPBE": 0.84, "ωB97M-V": 1.02}], "agreement": {"margin": 0.03, "all methods but RPBE": {"on_each_member's_sign": {"agree": 2, "disagree": 0}, "on_each_pair's_order": {"agree": 1, "disagree": 0}}, "all methods": {"on_each_member's_sign": {"agree": 2, "disagree": 0}, "on_each_pair's_order": {"agree": 1, "disagree": 0}}, "HSE06-D3(BJ) against r²SCAN+rVV10": {"on_each_member's_sign": {"agree": 2, "disagree": 0}, "on_each_pair's_order": {"agree": 1, "disagree": 0}, "mean_difference": -0.065, "mean_absolute_difference_as_percent_of_the_mean_size": 5.6, "mean_absolute_difference_in_changes_between_members_as_percent_of_their_mean_size": 8.3}, "rev-vdW-DF2 against r²SCAN+rVV10": {"on_each_member's_sign": {"agree": 2, "disagree": 0}, "on_each_pair's_order": {"agree": 1, "disagree": 0}, "mean_difference": -0.25, "mean_absolute_difference_as_percent_of_the_mean_size": 21.4, "mean_absolute_difference_in_changes_between_members_as_percent_of_their_mean_size": 11.1}, "ωB97M-V against r²SCAN+rVV10": {"on_each_member's_sign": {"agree": 2, "disagree": 0}, "on_each_pair's_order": {"agree": 1, "disagree": 0}, "mean_difference": 0.03, "mean_absolute_difference_as_percent_of_the_mean_size": 2.6, "mean_absolute_difference_in_changes_between_members_as_percent_of_their_mean_size": 0.0}, "RPBE against r²SCAN+rVV10": {"on_each_member's_sign": {"agree": 2, "disagree": 0}, "on_each_pair's_order": {"agree": 1, "disagree": 0}, "mean_difference": -0.22, "mean_absolute_difference_as_percent_of_the_mean_size": 18.8, "mean_absolute_difference_in_changes_between_members_as_percent_of_their_mean_size": 38.9}}}, {"quantity": "the saddle's energy from the gas, in eV", "methods_and_checks": ["A model of a step in thermal atomic layer etching. Materials and reagents are varied systematically, so this pair needn't be a known or workable etch. A star marks what is bound to the surface. Each gas is the one written molecule, though some would condense or form dimers, as those of Al and Ga do strongly. Plane-wave PAW DFT on slabs in the DFT code, with no zero-point terms. A learned potential proposed the structures, r²SCAN+rVV10 converged them, and any other method is a single point on those. This sort missed our check against the temperatures at which chlorosilanes begin to exchange Cl for F on fluoride powders, which tests only an order. Over 14 cases, the path's highest point over the free reagent in r²SCAN+rVV10 put 16 of 22 like pairs (73%) in the measured order, where the mark was 75% and chance gives 50%. No other reagent or sort of surface was tested. Si(CH₃)₄, which doesn't react, lay above SiCl₄ on 5 of the 5 fluorides that have both values, where the mark was 5 of 6. No single step's measured barrier was found. RPBE has no dispersion term, so can put a state that dispersion binds, as it does a large adsorbed molecule, far too high. The methods' agreement is therefore also counted without it. A search with twice the effort and another seed led DFT to a highest saddle or a product over 0.1 eV lower in 8 of 28 repeated cases (by up to 1.19 eV), and to another sort of outcome in 3. On bare oxides alone, it found a lower one in 4 of 7. "], "members": [{"member": "HfF₄(100)", "note": "F* + SiCl(CH₃)₃ → Cl* + SiF(CH₃)₃. Si goes to a terminal F of the same Hf atom.", "r²SCAN+rVV10": -0.13, "HSE06-D3(BJ)": -0.07, "rev-vdW-DF2": 0.05, "RPBE": 1.06, "ωB97M-V": -0.19}, {"member": "amorphous HfF₄", "note": "F* + SiCl(CH₃)₃ → Cl* + SiF(CH₃)₃. Si goes to a terminal F of the same Hf atom. Its own record lists a doubt.", "r²SCAN+rVV10": -0.23, "HSE06-D3(BJ)": -0.2, "rev-vdW-DF2": -0.09, "RPBE": 0.84, "ωB97M-V": -0.23}], "agreement": {"margin": 0.03, "all methods but RPBE": {"on_each_member's_sign": {"agree": 1, "disagree": 1}, "on_each_pair's_order": {"agree": 1, "disagree": 0}}, "all methods": {"on_each_member's_sign": {"agree": 0, "disagree": 2}, "on_each_pair's_order": {"agree": 1, "disagree": 0}}, "HSE06-D3(BJ) against r²SCAN+rVV10": {"on_each_member's_sign": {"agree": 2, "disagree": 0}, "on_each_pair's_order": {"agree": 1, "disagree": 0}, "mean_difference": 0.045, "mean_absolute_difference_as_percent_of_the_mean_size": 25.0, "mean_absolute_difference_in_changes_between_members_as_percent_of_their_mean_size": 30.0}, "rev-vdW-DF2 against r²SCAN+rVV10": {"on_each_member's_sign": {"agree": 1, "disagree": 1}, "on_each_pair's_order": {"agree": 1, "disagree": 0}, "mean_difference": 0.16, "mean_absolute_difference_as_percent_of_the_mean_size": 88.9, "mean_absolute_difference_in_changes_between_members_as_percent_of_their_mean_size": 40.0}, "ωB97M-V against r²SCAN+rVV10": {"on_each_member's_sign": {"agree": 2, "disagree": 0}, "on_each_pair's_order": {"agree": 1, "disagree": 0}, "mean_difference": -0.03, "mean_absolute_difference_as_percent_of_the_mean_size": 16.7, "mean_absolute_difference_in_changes_between_members_as_percent_of_their_mean_size": 60.0}, "RPBE against r²SCAN+rVV10": {"on_each_member's_sign": {"agree": 0, "disagree": 2}, "on_each_pair's_order": {"agree": 1, "disagree": 0}, "mean_difference": 1.13, "mean_absolute_difference_as_percent_of_the_mean_size": 627.8, "mean_absolute_difference_in_changes_between_members_as_percent_of_their_mean_size": 120.0}}}, {"quantity": "the adsorption energy, in eV", "methods_and_checks": ["A model of a step in thermal atomic layer etching. Materials and reagents are varied systematically, so this pair needn't be a known or workable etch. A star marks what is bound to the surface. Each gas is the one written molecule, though some would condense or form dimers, as those of Al and Ga do strongly. Plane-wave PAW DFT on slabs in the DFT code, with no zero-point terms. A learned potential proposed the structures, r²SCAN+rVV10 converged them, and any other method is a single point on those. This sort missed our check against the temperatures at which chlorosilanes begin to exchange Cl for F on fluoride powders, which tests only an order. Over 14 cases, the path's highest point over the free reagent in r²SCAN+rVV10 put 16 of 22 like pairs (73%) in the measured order, where the mark was 75% and chance gives 50%. No other reagent or sort of surface was tested. Si(CH₃)₄, which doesn't react, lay above SiCl₄ on 5 of the 5 fluorides that have both values, where the mark was 5 of 6. No single step's measured barrier was found. RPBE has no dispersion term, so can put a state that dispersion binds, as it does a large adsorbed molecule, far too high. The methods' agreement is therefore also counted without it. A search with twice the effort and another seed led DFT to a highest saddle or a product over 0.1 eV lower in 8 of 28 repeated cases (by up to 1.19 eV), and to another sort of outcome in 3. On bare oxides alone, it found a lower one in 4 of 7. "], "members": [{"member": "HfF₄(100)", "note": "F* + SiCl(CH₃)₃ → Cl* + SiF(CH₃)₃.", "r²SCAN+rVV10": -1.13, "HSE06-D3(BJ)": -1.08, "rev-vdW-DF2": -0.9, "RPBE": 0.21, "ωB97M-V": -1.18}, {"member": "amorphous HfF₄", "note": "F* + SiCl(CH₃)₃ → Cl* + SiF(CH₃)₃. Its own record lists a doubt.", "r²SCAN+rVV10": -0.85, "HSE06-D3(BJ)": -0.84, "rev-vdW-DF2": -0.7, "RPBE": 0.07, "ωB97M-V": -0.82}], "agreement": {"margin": 0.03, "all methods but RPBE": {"on_each_member's_sign": {"agree": 2, "disagree": 0}, "on_each_pair's_order": {"agree": 1, "disagree": 0}}, "all methods": {"on_each_member's_sign": {"agree": 0, "disagree": 2}, "on_each_pair's_order": {"agree": 0, "disagree": 1}}, "HSE06-D3(BJ) against r²SCAN+rVV10": {"on_each_member's_sign": {"agree": 2, "disagree": 0}, "on_each_pair's_order": {"agree": 1, "disagree": 0}, "mean_difference": 0.03, "mean_absolute_difference_as_percent_of_the_mean_size": 3.0, "mean_absolute_difference_in_changes_between_members_as_percent_of_their_mean_size": 14.3}, "rev-vdW-DF2 against r²SCAN+rVV10": {"on_each_member's_sign": {"agree": 2, "disagree": 0}, "on_each_pair's_order": {"agree": 1, "disagree": 0}, "mean_difference": 0.19, "mean_absolute_difference_as_percent_of_the_mean_size": 19.2, "mean_absolute_difference_in_changes_between_members_as_percent_of_their_mean_size": 28.6}, "ωB97M-V against r²SCAN+rVV10": {"on_each_member's_sign": {"agree": 2, "disagree": 0}, "on_each_pair's_order": {"agree": 1, "disagree": 0}, "mean_difference": -0.01, "mean_absolute_difference_as_percent_of_the_mean_size": 4.0, "mean_absolute_difference_in_changes_between_members_as_percent_of_their_mean_size": 28.6}, "RPBE against r²SCAN+rVV10": {"on_each_member's_sign": {"agree": 0, "disagree": 2}, "on_each_pair's_order": {"agree": 0, "disagree": 1}, "mean_difference": 1.13, "mean_absolute_difference_as_percent_of_the_mean_size": 114.1, "mean_absolute_difference_in_changes_between_members_as_percent_of_their_mean_size": 150.0}}}, {"quantity": "the reaction energy, in eV", "methods_and_checks": ["A model of a step in thermal atomic layer etching. Materials and reagents are varied systematically, so this pair needn't be a known or workable etch. A star marks what is bound to the surface. Each gas is the one written molecule, though some would condense or form dimers, as those of Al and Ga do strongly. Plane-wave PAW DFT on slabs in the DFT code, with no zero-point terms. A learned potential proposed the structures, r²SCAN+rVV10 converged them, and any other method is a single point on those. This sort missed our check against the temperatures at which chlorosilanes begin to exchange Cl for F on fluoride powders, which tests only an order. Over 14 cases, the path's highest point over the free reagent in r²SCAN+rVV10 put 16 of 22 like pairs (73%) in the measured order, where the mark was 75% and chance gives 50%. No other reagent or sort of surface was tested. Si(CH₃)₄, which doesn't react, lay above SiCl₄ on 5 of the 5 fluorides that have both values, where the mark was 5 of 6. No single step's measured barrier was found. RPBE has no dispersion term, so can put a state that dispersion binds, as it does a large adsorbed molecule, far too high. The methods' agreement is therefore also counted without it. A search with twice the effort and another seed led DFT to a highest saddle or a product over 0.1 eV lower in 8 of 28 repeated cases (by up to 1.19 eV), and to another sort of outcome in 3. On bare oxides alone, it found a lower one in 4 of 7. "], "members": [{"member": "HfF₄(100)", "note": "F* + SiCl(CH₃)₃ → Cl* + SiF(CH₃)₃.", "r²SCAN+rVV10": -0.16, "HSE06-D3(BJ)": -0.15, "rev-vdW-DF2": -0.11, "RPBE": 0.01, "ωB97M-V": -0.16}, {"member": "amorphous HfF₄", "note": "F* + SiCl(CH₃)₃ → Cl* + SiF(CH₃)₃. Its own record lists a doubt.", "r²SCAN+rVV10": -0.21, "HSE06-D3(BJ)": -0.2, "rev-vdW-DF2": -0.14, "RPBE": -0.01, "ωB97M-V": -0.21}], "agreement": {"margin": 0.03, "all methods but RPBE": {"on_each_member's_sign": {"agree": 2, "disagree": 0}, "on_each_pair's_order": {"agree": 0, "disagree": 0, "too_close_to_tell": 1}}, "all methods": {"on_each_member's_sign": {"agree": 0, "disagree": 0, "too_close_to_tell": 2}, "on_each_pair's_order": {"agree": 0, "disagree": 0, "too_close_to_tell": 1}}, "HSE06-D3(BJ) against r²SCAN+rVV10": {"on_each_member's_sign": {"agree": 2, "disagree": 0}, "on_each_pair's_order": {"agree": 1, "disagree": 0}, "mean_difference": 0.01, "mean_absolute_difference_as_percent_of_the_mean_size": 5.4, "mean_absolute_difference_in_changes_between_members_as_percent_of_their_mean_size": 0.0}, "rev-vdW-DF2 against r²SCAN+rVV10": {"on_each_member's_sign": {"agree": 2, "disagree": 0}, "on_each_pair's_order": {"agree": 0, "disagree": 0, "too_close_to_tell": 1}, "mean_difference": 0.06, "mean_absolute_difference_as_percent_of_the_mean_size": 32.4, "mean_absolute_difference_in_changes_between_members_as_percent_of_their_mean_size": 40.0}, "ωB97M-V against r²SCAN+rVV10": {"on_each_member's_sign": {"agree": 2, "disagree": 0}, "on_each_pair's_order": {"agree": 1, "disagree": 0}, "mean_difference": 0.0, "mean_absolute_difference_as_percent_of_the_mean_size": 0.0, "mean_absolute_difference_in_changes_between_members_as_percent_of_their_mean_size": 0.0}, "RPBE against r²SCAN+rVV10": {"on_each_member's_sign": {"agree": 0, "disagree": 0, "too_close_to_tell": 2}, "on_each_pair's_order": {"agree": 0, "disagree": 0, "too_close_to_tell": 1}, "mean_difference": 0.185, "mean_absolute_difference_as_percent_of_the_mean_size": 100.0, "mean_absolute_difference_in_changes_between_members_as_percent_of_their_mean_size": 60.0}}}]}